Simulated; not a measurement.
{"formula": "Rb3Sr2PuO6", "space_group": "C2/m", "property": "relaxed structure and formation energy", "method": {"name": "r²SCAN+U (U = 1 eV on Pu)", "program": "dft", "known_error": "On 18 oxides and halides of Np and Pu in our tests, each left out of the fit of its elements' energies, it missed measured formation enthalpies by 0.04 eV per atom on average, but, partly against estimated enthalpies, it put some halides 0.05 to 0.27 too low."}, "notes": ["A learned potential took the relaxation's first steps, and DFT finished it. No distortion of lower symmetry was looked for, except any that an order of spins or orbitals brings, so the crystal may be unstable against one.", "The values with spin–orbit coupling rest on a further run, with no atom moved and the spins started along c. All the others leave it out.", "The hull is built from a list of measured and predicted phases of these elements, in the same method. Most of those were relaxed by a learned potential and then loosely by DFT, which in a few left the potential's cell as it was.", "The energies of the metals with a U, and of O₂, F₂ and Cl₂, each have a shift that is fitted to measured formation enthalpies.", "The density takes Pu's mass number as 244.", "A label such as Rb1 counts that element's sites, in the structure's order.", "The formation energy is relative to bcc Rb, fcc Sr (ferromagnetic in r²SCAN, unlike the real metal; the moments lower that metal by about 8 meV per Sr atom), Pu's fitted energy and O₂'s fitted energy.", "Our list of phases has no other structure of this formula, so none was compared.", "The moments on plutonium are the spins alone, without the orbital moment, which opposes the spin and is usually as large or larger. The real moments on plutonium, and their order, may be quite different, or they may vanish.", "Plutonium has no stable isotope, so this crystal is radioactive.", "The formation energy isn't corrected for spin–orbit coupling.", "In our tests on NpO₂ and PuO₂, the gap in r²SCAN+U was 0.9 to 1.4 eV too narrow (against the measured gaps in McCleskey et al., J. Appl. Phys. 113, 013515, 2013).", "r²SCAN+U can choose the wrong magnetic order, or give one to a crystal that really has none."], "caution": "Some of these results are doubtful; see the notes after them.", "values": {"formation_energy_eV_per_atom": -2.585, "energy_above_hull_meV_per_atom": 0, "band_gap_eV": 1.92, "gap_is_direct": true, "least_direct_gap_eV": 1.92, "density_g_per_cm3": 5.74, "volume_Å3_per_atom": 18.61, "magnetic_order": "ferromagnetic", "kind_of_order_is_decided_in_this_method": false, "net_moment_μB_per_formula_unit": 3.0, "band_gap_with_spin_orbit_eV": 1.93, "dimensions_of_bonding": 3, "is_polar": false, "nearest_neighbours_Å": {"Pu–O": 2.18, "Sr–O": 2.54, "Rb–O": 2.85}, "neighbours": {"Rb1": "6 O (4 at 2.85 and 2 at 3.14 Å)", "Rb2": "6 O (2 at 2.86, 2 at 2.87 and 2 at 3.12 Å)", "Sr": "6 O (2 at 2.54 and 4 at 2.55 Å) [SrO₆ octahedron, angles 72 to 100°]", "Pu": "6 O at 2.18 Å [PuO₆ octahedron, angles 87 to 93°]", "O1": "1 Pu at 2.18 Å, 2 Sr at 2.55 Å and 3 Rb (2 at 2.87 and 1 at 3.14 Å)", "O2": "1 Pu at 2.18 Å, 2 Sr at 2.54 and 2.55 Å and 3 Rb (1 at 2.85, 1 at 2.86 and 1 at 3.12 Å)"}, "shortest_distances_of_other_pairs_Å": {"Rb–Rb": 3.6, "Sr–Sr": 3.63, "Sr–Pu": 3.64, "Rb–Sr": 3.85, "Rb–Pu": 3.87}, "lowest_mixture_of_other_formulas": [{"formula": "Rb2SrPuO4", "space_group": "P2/m", "share_of_atoms": 0.444, "formation_energy_eV_per_atom": -2.665, "structure_is_from": "Alexandria"}, {"formula": "Rb5PuO6", "space_group": "C2/m", "share_of_atoms": 0.333, "formation_energy_eV_per_atom": -2.041, "structure_is_from": "Alexandria"}, {"formula": "SrO", "space_group": "Fm-3m", "share_of_atoms": 0.222, "formation_energy_eV_per_atom": -3.05, "structure_is_from": "the Materials Project"}], "energy_above_that_mixture_meV_per_atom": -42}, "structure": {"cell": {"a": 6.311, "b": 10.914, "c": 6.816, "beta": 107.95}, "sites": [["Rb", "2a", 0, 0, 0], ["Rb", "4g", 0, 0.3303, 0], ["Sr", "4h", 0, 0.1665, 0.5], ["Pu", "2d", 0, 0.5, 0.5], ["O", "4i", 0.272, 0, 0.6845], ["O", "8j", 0.206, 0.3551, 0.6827]], "relaxed_in": "r²SCAN+U (U = 1 eV on Pu)", "before_relaxation": {"source": "a calculated one from the Alexandria database", "space_group": "C2/m", "cell": {"a": 6.363, "b": 11.009, "c": 6.879, "beta": 107.97}, "sites": [["Rb", "2a", 0, 0, 0], ["Rb", "4g", 0, 0.3323, 0], ["Sr", "4h", 0, 0.1666, 0.5], ["Pu", "2d", 0, 0.5, 0.5], ["O", "4i", 0.2726, 0, 0.6831], ["O", "8j", 0.2051, 0.3557, 0.6819]]}}, "notes_on_the_results": {"notes": ["Another state ties with parallel spins, which are shown by convention.", "The lowest orders that were compared lie within 1 meV per magnetic atom of each other, so in this method the crystal would order only below about 10 K, if at all, unless other pairs of spins couple more strongly.", "Through its 6 O, Sr shares edges with 3 Sr and 3 Pu. Through its 6 O, Pu shares edges with 6 Sr. That count leaves out Rb.", "The relaxed crystal is itself among the listed phases, one from Alexandria.", "The magnetic order is undecided, since the lowest states are too close to rank with confidence.", "The gap depends on the order: in r²SCAN+U and on the same k-points, another state, with opposed spins and no net moment, has a gap that is 0.07 eV wider.", "Occupations of the f shells' natural orbitals, out of 1 for each spin, with U = 1 eV on Pu: Pu, majority 0.99 × 3, 0.32, 0.31 × 2, 0.00 and minority 0.21, 0.19 × 2, 0.07 × 3, 0.00. These 5f orbitals are found without spin–orbit coupling, which would mix them, so the real states are combinations of them.", "The electrons with a U may settle in several states, and this is the lowest that a search found in this cell.", "The band gap is direct, at the zone-boundary point k = (0.5, 0.5, −0.5). Both edges of the gap belong to the majority spin. The conduction bands are as low at the zone-boundary point k = (0, 1, 0.5), to within 0.01 eV. Here k is in the reciprocal axes of the conventional cell."]}, "run_times": {"relaxation_and_ground_state": ["The learned potential PET-OMat, first guess at the structure, which DFT may not use (12 atoms): 8 s on 4 vCPUs (AMD EPYC).", "r²SCAN+U single point, 13 runs: from 12 s (12 atoms, 30 k-points, spin-polarised, light settings) to 84 s (12 atoms, 45 k-points, spin-polarised) on 4 vCPUs, summing to 7.4 min.", "r²SCAN+U single point, 6 runs (spin-polarised): from 11 s (24 atoms, 18 k-points, light settings) to 56 s (12 atoms, 192 k-points) on 16 vCPUs, summing to 2.5 min.", "r²SCAN+U search for the lowest filling of the orbitals, 2 runs (12 atoms, 18 k-points, spin-polarised, light settings): 21 to 77 s each on 4 vCPUs.", "r²SCAN+U relaxation (12 atoms, 45 k-points, spin-polarised, 6 steps): 28 s on 16 vCPUs (AMD EPYC).", "r²SCAN+U single point with band energies, 2 runs (12 atoms, 192 k-points, spin-polarised): 19 s (bands at 47 k-points) and 29 s (bands at 100 k-points) on 16 vCPUs (AMD EPYC).", "r²SCAN+U single point with band energies (12 atoms, 30 k-points, bands at 18 k-points, spin-polarised): 43 s on 4 vCPUs (Intel Xeon).", "r²SCAN+U+SOC single point with band energies (12 atoms, 30 k-points, bands at 18 k-points): 32 s on 16 vCPUs (AMD EPYC).", "Together these used 1.8 vCPU-hours."]}}